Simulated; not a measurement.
{"formula": "Sr2Au2Ga", "space_group": "C2/m", "property": "relaxed structure and formation energy", "method": {"name": "r²SCAN", "program": "our DFT code", "known_error": "On alloys and other crystals with few anions or none in our tests, it missed measured formation enthalpies by 0.05 eV per atom and volumes by 1.5% on average. Its competing phases and elements may have used any of our builds. Put on one zero, their energies agreed within 0.13 meV per atom in nine of ten, but about one magnetic run in fifty ended in another state."}, "notes": ["A learned potential took the relaxation's first steps, and DFT finished it. No distortion of lower symmetry was looked for, except any that an order of spins or orbitals brings, so the crystal may be unstable against one.", "The values with spin–orbit coupling rest on a further run, with no atom moved. All the others leave it out. In our tests on six compounds, our DFT code and VASP differed by 0.01 eV per atom on average in the coupling's effect on the formation energy.", "The hull is built from a list of measured and predicted phases of these elements, in the same method. Most of those were relaxed by a learned potential and then loosely by DFT, which in a few left the potential's cell as it was.", "In our tests the cohesive energies of 22 transition metals missed by 0.4 eV per atom on average, and a compound carries its elements' errors in proportion.", "The states at the Fermi level are averaged over about 0.1 eV.", "A label such as Sr1 counts that element's sites, in the structure's order.", "The formation energy is relative to fcc Sr (ferromagnetic in r²SCAN, unlike the real metal; the moments lower that metal by about 8 meV per Sr atom), fcc Au and α-Ga.", "Our list of phases has no other structure of this formula, so none was compared."], "values": {"formation_energy_eV_per_atom": -0.721, "energy_above_hull_meV_per_atom": 44, "cohesive_energy_eV_per_atom": 3.38, "band_gap_eV": 0.0, "states_at_fermi_level_per_eV_per_atom": 0.67, "unenhanced_sommerfeld_coefficient_mJ_per_K2_per_mol_of_atoms": 1.58, "density_g_per_cm3": 8.05, "volume_Å3_per_atom": 26.37, "magnetic_order": "none", "formation_energy_with_spin_orbit_eV_per_atom": -0.733, "band_gap_with_spin_orbit_eV": 0.0, "states_at_fermi_level_with_spin_orbit_per_eV_per_atom": 0.63, "dimensions_of_bonding": 3, "is_polar": false, "nearest_neighbours_Å": {"Au–Ga": 2.6, "Sr–Au": 3.23}, "neighbours": {"Sr1": "7 Au at 3.28 to 3.50 Å, 4 Ga (2 at 3.29 and 2 at 3.39 Å) and 4 Sr (1 at 3.75, 1 at 4.02 and 2 at 4.03 Å)", "Sr2": "6 Au at 3.23 to 3.38 Å, 2 Ga at 3.51 Å and 6 Sr at 3.90 to 4.11 Å", "Au1": "3 Ga (2 at 2.60 and 1 at 2.78 Å), 1 Au at 3.19 Å and 6 Sr at 3.23 to 3.50 Å", "Au2": "1 Ga at 2.79 Å, 1 Au at 2.91 Å (Ga–Au–Au 117°) and 7 Sr at 3.29 to 3.38 Å", "Ga": "4 Au (2 at 2.60, 1 at 2.78 and 1 at 2.79 Å) and 6 Sr (2 at 3.29, 2 at 3.39 and 2 at 3.51 Å)"}, "shortest_distances_of_other_pairs_Å": {"Ga–Ga": 3.71}, "lowest_mixture_of_other_formulas": [{"formula": "SrAuGa", "space_group": "Imm2", "share_of_atoms": 0.6, "formation_energy_eV_per_atom": -0.726, "structure_is_from": "OQMD"}, {"formula": "SrAu", "space_group": "P2_1/m", "share_of_atoms": 0.4, "formation_energy_eV_per_atom": -0.822, "structure_is_from": "the Materials Project"}], "energy_above_that_mixture_meV_per_atom": 44}, "structure": {"cell": {"a": 11.487, "b": 4.566, "c": 11.374, "beta": 117.83}, "sites": [["Sr", "4i", 0.006, 0, 0.338], ["Sr", "4i", 0.1901, 0, 0.1124], ["Au", "4i", 0.3433, 0, 0.4331], ["Au", "4i", 0.4876, 0, 0.1218], ["Ga", "4i", 0.2777, 0, 0.6392]], "relaxed_in": "r²SCAN", "before_relaxation": {"source": "a calculated one from the Alexandria database", "space_group": "C2/m", "cell": {"a": 11.778, "b": 4.491, "c": 11.608, "beta": 118.01}, "sites": [["Sr", "4i", 0.0038, 0, 0.3363], ["Sr", "4i", 0.1882, 0, 0.1111], ["Au", "4i", 0.3495, 0, 0.4327], ["Au", "4i", 0.4847, 0, 0.1208], ["Ga", "4i", 0.2814, 0, 0.6403]]}}, "notes_on_the_results": {"notes": ["No lower state came from starting with parallel spins."]}, "run_times": {"relaxation_and_ground_state": ["The learned potential PET-MAD, first guess at the structure, which DFT may not use (10 atoms): 9 s on 4 vCPUs (AMD EPYC).", "Our DFT code, r²SCAN single point, 2 runs (10 atoms): 9 s (128 k-points, light settings) and 15 s (40 k-points, spin-polarised) on 4 vCPUs (AMD EPYC).", "Our DFT code, r²SCAN single point, 3 runs (10 atoms): from 6 s (128 k-points, spin-polarised, light settings) to 16 s (450 k-points) on 16 vCPUs (AMD EPYC), summing to 32 s.", "Our DFT code, r²SCAN relaxation (10 atoms, 192 k-points, 6 steps): 22 s on 16 vCPUs (AMD EPYC).", "Our DFT code, r²SCAN single point with band energies (10 atoms, 200 k-points, bands at 278 k-points): 20 s on 16 vCPUs (AMD EPYC).", "Our DFT code, r²SCAN single point with density of states (10 atoms, 100 k-points, 800-point k-mesh for the density of states): 18 s on 16 vCPUs (AMD EPYC).", "Our DFT code, r²SCAN+SOC single point with density of states (10 atoms, 100 k-points, 800-point k-mesh for the density of states): 49 s on 16 vCPUs (AMD EPYC).", "Together these used 40 vCPU-minutes."]}}